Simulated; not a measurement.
{"formula": "Au3Ge2", "space_group": "P-1", "property": "electric field gradients and quadrupole couplings", "method": {"name": "r²SCAN", "program": "dft", "known_error": "These runs use's own PAW data, which differ from the ground state's."}, "notes": ["The gradients are for atoms at rest. Vzz is the tensor's principal value of largest size. A coupling is the size of eQVzz/h, for the isotope's tabulated quadrupole moment Q (Stone, IAEA, INDC(NDS)-0833, 2021). A site's number counts its element's sites in the structure's order.", "Spin–orbit coupling is left out, which can move the gradients at and beside Au. In our tests it moved some heavy elements' by next to nothing, and Bi's in Bi₂Se₃ by over half."], "caution": "Some of these results are doubtful; see the notes after them.", "structure": {"cell": {"a": 5.271, "b": 5.829, "c": 6.754, "alpha": 84.06, "beta": 78.41, "gamma": 68.93}, "sites": [["Au", "2i", 0.0298, 0.3815, 0.3123], ["Au", "2i", 0.4034, 0.9828, 0.8235], ["Au", "2i", 0.4736, 0.5576, 0.2504], ["Ge", "2i", 0.0871, 0.7268, 0.0257], ["Ge", "2i", 0.2601, 0.9044, 0.4991]], "relaxed_in": "r²SCAN", "starting_structure": "a calculated one from the Alexandria database"}, "values": {"sites": {"Au1": {"Vzz_1e21_V_per_m2": 8.72, "asymmetry": 0.88, "Vzz_axis": "at 52° to its shortest bond (to Ge)", "isotope": "197Au", "quadrupole_coupling_size_MHz": 115, "highest_NQR_line_MHz": 64.7}, "Au2": {"Vzz_1e21_V_per_m2": -7.65, "asymmetry": 0.85, "Vzz_axis": "at 36° to its shortest bond (to Ge)", "isotope": "197Au", "quadrupole_coupling_size_MHz": 101, "highest_NQR_line_MHz": 56.3}, "Au3": {"Vzz_1e21_V_per_m2": 14.3, "asymmetry": 0.31, "Vzz_axis": "at 66° to its shortest bond (to Ge)", "isotope": "197Au", "quadrupole_coupling_size_MHz": 189, "highest_NQR_line_MHz": 96.0}, "Ge1": {"Vzz_1e21_V_per_m2": 5.06, "asymmetry": 0.89, "isotope": "73Ge", "quadrupole_coupling_size_MHz": 24.0, "highest_NQR_line_MHz": 3.73}, "Ge2": {"Vzz_1e21_V_per_m2": 4.87, "asymmetry": 0.94, "isotope": "73Ge", "quadrupole_coupling_size_MHz": 23.1, "highest_NQR_line_MHz": 3.56}}}, "ground_state": {"method": "r²SCAN", "program": "dft", "energy_above_hull_meV_per_atom": 115, "magnetic_order": "none"}, "notes_on_the_results": {"notes": ["By Löwdin's projections in the DFT code, Au1's d orbitals hold 9.65 electrons, and dxy + dx²−y² − (dxz + dyz)/2 − dz² is −0.07, with z along the axis of Vzz; Au2's d orbitals hold 9.61 electrons, and dxy + dx²−y² − (dxz + dyz)/2 − dz² is +0.04, with z along the axis of Vzz; Au3's d orbitals hold 9.65 electrons, and dxy + dx²−y² − (dxz + dyz)/2 − dz² is −0.04, with z along the axis of Vzz. These counts move charge from anions to cations, so they compare only between sites with like neighbours, and to about 0.03 electron. A positive imbalance makes Vzz more positive, but uneven p orbitals, which aren't counted, often outweigh it.", "The gradient at Au1, Au2 and Au3 is less sure than the known error says. Those of linear gold(I) were 11 to 38% too small, and those of square-planar gold(III) up to 1.9 mm/s off, most of all where the measured one is near zero.", "At Ge1 and Ge2, a coarser mesh of k-points may change the gradient by up to a quarter, or by 0.04 × 10²¹ V/m² where it is small.", "Where the asymmetry is near 1, Vzz's sign and axis say little."]}, "run_times": {"this_property": ["r²SCAN single point with electric field gradients (10 atoms, 2,240 k-points): 1.9 min on 16 vCPUs (Intel Xeon).", "r²SCAN single point with electric field gradients on a coarser k-mesh as a check (10 atoms, 1,040 k-points): 51 s on 16 vCPUs (Intel Xeon).", "r²SCAN single point (10 atoms, 528 k-points): 58 s on 16 vCPUs (Intel Xeon).", "Together these used 60 vCPU-minutes."]}}